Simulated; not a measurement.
{"formula": "CsIn(SO4)2", "space_group": "P-3", "property": "spin–orbit splittings at the band edges", "method": {"name": "r²SCAN with spin–orbit coupling", "program": "dft", "known_error": "In our tests on 11 semiconductors with no atom heavier than tellurium, r²SCAN's split-off energies were typically 5% under the measured ones (in Carrier and Wei, arXiv:cond-mat/0403409), while its gaps are usually too narrow, and its spin splittings have had only one test against measurement (Sakano et al., arXiv:1205.3005)."}, "notes": ["The bands, and so the gap, were made self-consistent with spin–orbit coupling, with no atom moved.", "The crystal has an inversion, which with time reversal keeps every level twofold, so no band's spins are split.", "The remaining notes are on the crystal's structure and ground state.", "The gap in r²SCAN is typically 20 to 30% too narrow, by our tests."], "structure": {"cell": {"a": 4.991, "c": 8.946}, "sites": [["Cs", "1a", 0, 0, 0], ["In", "1b", 0, 0, 0.5], ["S", "2d", "1/3", "2/3", 0.3], ["O", "2d", "1/3", "2/3", 0.1377], ["O", "6g", 0.0689, 0.3721, 0.3564]], "relaxed_in": "r²SCAN", "starting_structure": "a calculated one, made by putting other elements into a structure from the Materials Project or the Crystallography Open Database and relaxing it with the learned potential PET-OMat"}, "values": {"r²SCAN_gap_without_the_coupling_eV": 5.06, "r²SCAN_gap_with_the_coupling_eV": 5.05, "valence_top_at": "A", "conduction_bottom_at": "Γ", "valence_spin_splitting_meV": 0, "valence_spin_splitting_coefficient_α_eV_Å": 0, "conduction_spin_splitting_meV": 0, "conduction_spin_splitting_coefficient_α_eV_Å": 0}, "ground_state": {"method": "r²SCAN", "program": "dft", "energy_above_hull_meV_per_atom": 0, "magnetic_order": "none"}, "notes_on_the_results": {"notes": ["Without the coupling, neither edge is a threefold level that lies clear of the other bands, so no split-off energy is given."]}, "run_times": {"this_property": ["r²SCAN+SOC single point with band energies (12 atoms, 75 k-points, with a search for the band edges over many further k-points): 9 s on 16 vCPUs (Intel Xeon)."]}}